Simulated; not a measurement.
{"formula": "Gd3MnGaS7", "space_group": "P6_3", "property": "magnetic ground state among collinear orders", "method": {"name": "r²SCAN", "program": "dft", "known_error": "On insulators without a U in our tests, it told rightly whether a magnet has a net moment or is an antiferromagnet in 124 of 135, missed measured ordered moments by 0.4 μB on average, and gave an order to 9 of 22 that really have none. Its competing phases and elements may have used any of our builds. Put on one zero, their energies agreed within 0.13 meV per atom in nine of ten, but about one magnetic run in fifty ended in another state."}, "notes": ["The moments are spins alone, and a site's is that within a sphere whose radius is about 0.4 of its atom's shortest bond."], "caution": "Some of these results are doubtful; see the notes after them.", "structure": {"cell": {"a": 9.771, "c": 6.157}, "sites": [["Gd", "6c", 0.1519, 0.3787, 0], ["Mn", "2a", 0, 0, 0.3163], ["Ga", "2b", "1/3", "2/3", 0.4237], ["S", "2b", "1/3", "2/3", 0.7886], ["S", "6c", 0.0917, 0.5718, 0.2677], ["S", "6c", 0.1022, 0.2407, 0.5816]], "relaxed_in": "r²SCAN", "starting_structure": "a calculated one from the Materials Project"}, "values": {"magnetic_order": "antiferromagnetic", "kind_of_order_is_decided_in_this_method": true, "net_moment_μB_per_formula_unit": 0.0, "site_moments_μB": {"Gd": [6.98, -6.98], "Mn": [4.18, -4.18]}, "list_of_orders": [{"order": "the ground state's order (spins opposed in all of the Mn–Mn pairs at 3.09 Å, 2/3 of the Gd–Gd pairs at 4.26 Å and all at 4.47 Å)", "energy_meV_per_magnetic_atom": -29}, {"order": "spins opposed in all of the Mn–Mn pairs at 3.09 Å, none of the Gd–Gd pairs at 4.26 Å and all at 4.47 Å", "energy_meV_per_magnetic_atom": -28}, {"order": "spins opposed in all of the Mn–Mn pairs at 3.09 Å, 1/3 of the Gd–Gd pairs at 4.26 Å and 2/3 at 4.47 Å", "energy_meV_per_magnetic_atom": -27}, {"order": "Gd opposed to Mn", "energy_meV_per_magnetic_atom": -3.2}, {"order": "parallel spins", "energy_meV_per_magnetic_atom": 0}]}, "ground_state": {"method": "r²SCAN", "program": "dft", "energy_above_hull_meV_per_atom": 1}, "notes_on_the_results": {"notes": ["By their coarse meshes of k-points, the list's energies can be several meV off.", "Mn spins are opposed in all of the Mn–Mn pairs at 3.08 Å. Gd spins are opposed in 2/3 of the Gd–Gd pairs at 4.27 Å and in all at 4.46 Å.", "This is the lowest state found from 32 collinear starts. The list's distances and energies, per Gd or Mn atom, are from rougher runs with fewer k-points, on the structure relaxed from parallel spins. With the two compared states relaxed and with the full k-points, this state lies 30 meV per Gd or Mn atom below parallel spins. The list leaves out further states, from −26 up.", "Without a U, the gap in r²SCAN of a compound with moments on an open d shell can be several times too narrow."]}}